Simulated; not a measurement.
{"material": "LaScO₃/Ba₀.₅Ca₀.₅SnO₃ on LaScO₃(001)", "family": "junctions of perovskite oxides", "design": {"substrate": "LaScO3", "face": "001", "first": "LaScO3", "second": "Ba0.5Ca0.5SnO3"}, "junction": "LaScO₃/Ba₀.₅Ca₀.₅SnO₃ on LaScO₃(001)", "structure": "perovskite", "substrate": "LaScO₃", "face": "(001)", "method": {"program": "dft", "version": "0.2.0 for most permittivities and relaxations of superlattices", "settings": "PAW at 520 eV. Each layer is relaxed in r²SCAN as a strained bulk crystal. Its band edges are those of a dielectric-dependent hybrid, which is PBE0 with its share of exact exchange set once to the inverse of the layer's electronic permittivity in r²SCAN. r²SCAN adds the shifts from a finer k-mesh and from spin–orbit coupling. The potentials at the atoms of an r²SCAN superlattice line up the two layers, whose middles are held while the interfaces relax, and the barriers are the mean of its two interfaces'."}, "check_against_measurements": {"summary": "The barrier for holes was compared with five measured junctions (Schafranek et al., 2011; Treske et al., 2015; Baniecki et al., 2017; Kim et al., 2019; Hoffmann et al., 2026), which are too few for a verdict. Two of the five are photoemission values that their authors think 0.3 and 0.4 eV too small, and two more junctions were left out since laboratories disagree. Its mean error was 0.58 eV in a value, more than the measured values' mean size of 0.34 eV, and 0.43 eV in a change between two junctions, which beats predicting no change (0.73 eV) only through one of the five. Two barriers calculated as 1.1 eV were measured as 0.16 and 0.30 eV, and one calculated as −0.54 eV as 0.15 eV. HSE06, which hadn't been chosen beforehand, did better on the same five, with 0.37 eV in a value and 0.16 eV in a change. The barrier for electrons did worse than predicting no change, with a mean error of 1.2 eV on six junctions, whose values were derived from valence offsets and gaps, or from tunnelling fits that their authors call underestimates (Kim et al., 2017 and 2019; Cho et al., 2021). Alloys and the gaps are unchecked.", "properties": {"barrier for holes": {"bar": "missed, with too few cases, an error in a change of 0.43 eV, against a bar of 0.35 and 0.73 for predicting no change, and an error in a value of 0.58 eV, against a bar of 0.17", "least_change_taken_as_resolved": "0.75 eV"}}, "failed": {"barrier for electrons": "an error in a change of 0.83 eV, against a bar of 0.13 and 0.27 for predicting no change"}}, "warnings": "An alloy is one small ordered cell, the interfaces are undoped, and the atoms don't vibrate. Whether a layer could be grown, or would relax its strain, separate or take another structure, is untested. Each bulk layer keeps a centre of inversion, so a ferroelectric is calculated unpolarised. The superlattice's free planes can polarise. In five junctions with a titanate, barring their moves in the plane changed the r²SCAN line-up by up to 0.05 eV. Relaxed in the DFT code's r²SCAN, eleven alloys' lattice constants lay from 0.1% below to 0.8% above the interpolated ones, so an alloy's strains can be out by that much. Two B cations in equal amounts are in rock-salt order, whose gap may be far from a random alloy's. The layers share an AO plane at one interface and a BO₂ plane at the other, and the barriers are the mean of the two. Those planes leave no charge even where the cations' valences differ, so any electron gas is left out.", "definitions": "The barrier for electrons is the second layer's conduction edge less the first's, and that for holes is the first's valence edge less the second's. Of the four methods, the last is the result, and the only one that the check against measurements speaks of. The substrate only sets the lattice in the plane. Strain is positive under tension, against a lattice that in an alloy is interpolated linearly between calculated ones.", "barriers_from_the_first_layer_into_the_second_eV": {"r²SCAN": {"electrons": -2.428, "holes": 0.414}, "HSE06": {"electrons": -2.969, "holes": 0.52}, "dielectric-dependent hybrid": {"electrons": -2.879, "holes": 0.668}, "that hybrid with spin–orbit coupling": {"electrons": -2.882, "holes": 0.677}}, "calculated_alignment": "staggered (type II)", "layers": [{"material": "LaScO₃", "is_an_ordered_model_of_an_alloy": false, "strains_along_the_cell_vectors_in_the_plane_percent": [0.0, 0.0], "principal_strains_in_the_plane_percent": [0.0, 0.0], "strain_along_the_growth_percent": -0.12, "mean_bonds_A": {"Sc–O": 2.104}, "mean_B_O_B_angles_degrees": {"in the plane": 149.3, "across the plane": 147.5}, "electronic_permittivity_r2scan": 4.64, "share_of_exact_exchange": 0.216, "orbitals_of_the_edges_r2scan": {"valence": {"O 2p": 0.96, "La 5p": 0.011, "La 5d": 0.019, "La 4f": 0.006}, "conduction": {"O 2p": 0.022, "Sc 3d": 0.63, "La 5d": 0.099, "La 4f": 0.249}}, "gap_eV": {"r²SCAN": 4.437, "HSE06": 5.776, "dielectric-dependent hybrid": 6.172, "that hybrid with spin–orbit coupling": 6.168}, "structure_before_relaxing_A": {"symbols": ["O", "O", "O", "O", "O", "O", "O", "O", "O", "O", "O", "O", "Sc", "Sc", "Sc", "Sc", "La", "La", "La", "La"], "cell": [[5.733, 0.0, 0.0], [0.0, 5.733, 0.0], [0.0, 0.0, 8.107]], "positions": [[1.289925, 1.576575, -0.202692], [4.156425, 1.289925, 0.202692], [1.576575, 4.443075, -0.202692], [4.443075, 4.156425, 0.202692], [0.286626, 0.0, 2.02675], [2.579874, 2.8665, 2.02675], [1.289925, 1.576575, 4.256192], [4.156425, 1.289925, 3.850808], [1.576575, 4.443075, 4.256192], [4.443075, 4.156425, 3.850808], [-0.286626, 0.0, 6.08025], [3.153126, 2.8665, 6.08025], [0.0, 0.0, 0.0], [2.8665, 2.8665, 0.0], [0.0, 0.0, 4.0535], [2.8665, 2.8665, 4.0535], [2.8665, 0.0, 2.02675], [0.0, 2.8665, 2.02675], [2.8665, 0.0, 6.08025], [0.0, 2.8665, 6.08025]]}, "structure_after_relaxing_A": {"symbols": ["O", "O", "O", "O", "O", "O", "O", "O", "O", "O", "O", "O", "Sc", "Sc", "Sc", "Sc", "La", "La", "La", "La"], "cell": [[5.733, 0.0, 0.0], [0.0, 5.733, 0.0], [0.0, 0.0, 8.097501]], "positions": [[1.182107, 1.69116, 7.6738], [4.048607, 1.17534, 0.423701], [1.684393, 4.55766, 7.6738], [4.550893, 4.04184, 0.423701], [0.56364, 0.175148, 2.024375], [2.30286, 3.041648, 2.024375], [1.182107, 1.69116, 4.472452], [4.048607, 1.17534, 3.625049], [1.684393, 4.55766, 4.472452], [4.550893, 4.04184, 3.625049], [5.16936, -0.175148, 6.073126], [3.43014, 2.691352, 6.073126], [0.0, 0.0, -0.0], [2.8665, 2.8665, -0.0], [0.0, 0.0, 4.048751], [2.8665, 2.8665, 4.048751], [2.921745, -0.229547, 2.024375], [-0.055245, 2.636953, 2.024375], [2.811255, 0.229547, 6.073126], [0.055245, 3.096047, 6.073126]]}}, {"material": "Ba₀.₅Ca₀.₅SnO₃", "is_an_ordered_model_of_an_alloy": true, "strains_along_the_cell_vectors_in_the_plane_percent": [0.28, 0.28], "principal_strains_in_the_plane_percent": [0.28, 0.28], "strain_along_the_growth_percent": 0.57, "mean_bonds_A": {"Sn–O": 2.067}, "mean_B_O_B_angles_degrees": {"in the plane": 159.7, "across the plane": 157.1}, "electronic_permittivity_r2scan": 4.15, "share_of_exact_exchange": 0.241, "orbitals_of_the_edges_r2scan": {"valence": {"O 2p": 0.986, "Ba 5p": 0.011}, "conduction": {"O 2s": 0.234, "O 2p": 0.2, "Sn 5s": 0.473, "Ba 5s": 0.005, "Ba 6s": 0.047, "Ca 4s": 0.038}}, "gap_eV": {"r²SCAN": 2.423, "HSE06": 3.327, "dielectric-dependent hybrid": 3.96, "that hybrid with spin–orbit coupling": 3.963}, "structure_before_relaxing_A": {"symbols": ["O", "O", "O", "O", "O", "O", "O", "O", "O", "O", "O", "O", "Sn", "Sn", "Sn", "Sn", "Ba", "Ca", "Ba", "Ca"], "cell": [[5.733, 0.0, 0.0], [0.0, 5.733, 0.0], [0.0, 0.0, 8.072452]], "positions": [[1.289925, 1.576575, -0.201788], [4.156425, 1.289925, 0.201788], [1.576575, 4.443075, -0.201788], [4.443075, 4.156425, 0.201788], [0.286683, 0.0, 2.018113], [2.579817, 2.8665, 2.018113], [1.289925, 1.576575, 4.238014], [4.156425, 1.289925, 3.834438], [1.576575, 4.443075, 4.238014], [4.443075, 4.156425, 3.834438], [-0.286683, 0.0, 6.054339], [3.153183, 2.8665, 6.054339], [0.0, 0.0, 0.0], [2.8665, 2.8665, 0.0], [0.0, 0.0, 4.036226], [2.8665, 2.8665, 4.036226], [2.8665, 0.0, 2.018113], [0.0, 2.8665, 2.018113], [2.8665, 0.0, 6.054339], [0.0, 2.8665, 6.054339]]}, "structure_after_relaxing_A": {"symbols": ["O", "O", "O", "O", "O", "O", "O", "O", "O", "O", "O", "O", "Sn", "Sn", "Sn", "Sn", "Ba", "Ca", "Ba", "Ca"], "cell": [[5.733, 0.0, 0.0], [0.0, 5.733, 0.0], [0.0, 0.0, 8.132155]], "positions": [[1.197485, 1.669017, 7.764047], [4.135856, 1.269337, -0.00042], [1.597144, 4.463663, 8.132575], [4.535515, 4.063983, 0.368109], [0.175123, 0.373169, 2.033039], [2.493714, 2.690855, 2.033039], [1.197485, 1.669017, 4.434186], [4.135856, 1.269337, 4.066498], [1.597144, 4.463663, 4.065657], [4.535515, 4.063983, 3.697969], [5.557877, -0.373169, 6.099116], [3.239286, 3.042145, 6.099116], [-0.0, -0.0, -0.0], [2.8665, 2.8665, -0.0], [-0.0, -0.0, 4.066078], [2.8665, 2.8665, 4.066078], [2.922241, -0.055591, 2.033039], [0.083771, 2.783056, 2.033039], [2.810759, 0.055591, 6.099116], [-0.083771, 2.949944, 6.099116]]}}], "superlattice": {"thicknesses_A": {"Ba₀.₅Ca₀.₅SnO₃": 22.4, "LaScO₃": 26.3}, "atoms_held": [1, 3, 6, 8, 11, 14, 17, 20, 23, 26, 29, 31, 34, 36, 39, 42, 45, 48, 51, 53, 56, 59, 63, 66, 70, 73, 76, 79, 82, 85, 89, 92, 95, 98, 102, 105, 108, 111, 115, 118], "structure_before_relaxing_A": {"symbols": ["O", "O", "O", "O", "O", "O", "O", "O", "O", "O", "O", "O", "O", "O", "O", "O", "O", "O", "O", "O", "O", "O", "O", "O", "O", "O", "O", "O", "O", "O", "O", "O", "O", "Sn", "Sn", "Sn", "Sn", "Sn", "Sn", "Sn", "Sn", "Sn", "Sn", "Sn", "Ba", "Ba", "Ba", "Ca", "Ca", "Ca", "Ba", "Ba", "Ca", "Ca", "Ca", "O", "O", "O", "O", "O", "O", "O", "O", "O", "O", "O", "O", "O", "O", "O", "O", "O", "O", "O", "O", "O", "O", "O", "O", "O", "O", "O", "O", "O", "O", "O", "O", "O", "O", "O", "O", "O", "O", "O", "Sc", "Sc", "Sc", "Sc", "Sc", "Sc", "Sc", "Sc", "Sc", "Sc", "Sc", "Sc", "Sc", "La", "La", "La", "La", "La", "La", "La", "La", "La", "La", "La", "La", "La"], "cell": [[5.733, 0.0, 0.0], [0.0, 5.733, 0.0], [0.0, 0.0, 48.680304]], "positions": [[1.197485, 1.669017, 48.312196], [1.197485, 1.669017, 7.764047], [1.197485, 1.669017, 15.896202], [4.135856, 1.269337, 8.131735], [4.135856, 1.269337, 16.26389], [1.597144, 4.463663, 0.00042], [1.597144, 4.463663, 8.132575], [1.597144, 4.463663, 16.26473], [4.535515, 4.063983, 8.500264], [4.535515, 4.063983, 16.632419], [0.175123, 0.373169, 2.033039], [0.175123, 0.373169, 10.165194], [0.175123, 0.373169, 18.297349], [2.493714, 2.690855, 2.033039], [2.493714, 2.690855, 10.165194], [2.493714, 2.690855, 18.297349], [1.197485, 1.669017, 4.434186], [1.197485, 1.669017, 12.566341], [1.197485, 1.669017, 20.698496], [4.135856, 1.269337, 4.066498], [4.135856, 1.269337, 12.198653], [4.135856, 1.269337, 20.330808], [1.597144, 4.463663, 4.065657], [1.597144, 4.463663, 12.197812], [1.597144, 4.463663, 20.329967], [4.535515, 4.063983, 3.697969], [4.535515, 4.063983, 11.830124], [4.535515, 4.063983, 19.962279], [5.557877, 5.359831, 6.099116], [5.557877, 5.359831, 14.231271], [3.239286, 3.042145, 6.099116], [3.239286, 3.042145, 14.231271], [3.239286, 3.042145, 22.363426], [-0.0, -0.0, -0.0], [-0.0, -0.0, 8.132155], [-0.0, -0.0, 16.26431], [2.8665, 2.8665, 8.132155], [2.8665, 2.8665, 16.26431], [-0.0, -0.0, 4.066078], [-0.0, -0.0, 12.198233], [-0.0, -0.0, 20.330388], [2.8665, 2.8665, 4.066078], [2.8665, 2.8665, 12.198233], [2.8665, 2.8665, 20.330388], [2.922241, 5.677409, 2.033039], [2.922241, 5.677409, 10.165194], [2.922241, 5.677409, 18.297349], [0.083771, 2.783056, 2.033039], [0.083771, 2.783056, 10.165194], [0.083771, 2.783056, 18.297349], [2.810759, 0.055591, 6.099116], [2.810759, 0.055591, 14.231271], [5.649229, 2.949944, 6.099116], [5.649229, 2.949944, 14.231271], [5.649229, 2.949944, 22.363426], [1.182107, 1.69116, 23.9641], [1.182107, 1.69116, 32.061601], [1.182107, 1.69116, 40.159102], [4.048607, 1.17534, 24.811502], [4.048607, 1.17534, 32.909003], [4.048607, 1.17534, 41.006504], [4.048607, 1.17534, 0.423701], [1.684393, 4.55766, 23.9641], [1.684393, 4.55766, 32.061601], [1.684393, 4.55766, 40.159102], [4.550893, 4.04184, 24.811502], [4.550893, 4.04184, 32.909003], [4.550893, 4.04184, 41.006504], [4.550893, 4.04184, 0.423701], [0.56364, 0.175148, 26.412176], [0.56364, 0.175148, 34.509677], [0.56364, 0.175148, 42.607178], [2.30286, 3.041648, 26.412176], [2.30286, 3.041648, 34.509677], [2.30286, 3.041648, 42.607178], [1.182107, 1.69116, 28.860253], [1.182107, 1.69116, 36.957754], [1.182107, 1.69116, 45.055255], [4.048607, 1.17534, 28.01285], [4.048607, 1.17534, 36.110351], [4.048607, 1.17534, 44.207852], [1.684393, 4.55766, 28.860253], [1.684393, 4.55766, 36.957754], [1.684393, 4.55766, 45.055255], [4.550893, 4.04184, 28.01285], [4.550893, 4.04184, 36.110351], [4.550893, 4.04184, 44.207852], [5.16936, 5.557852, 22.363426], [5.16936, 5.557852, 30.460927], [5.16936, 5.557852, 38.558428], [5.16936, 5.557852, 46.655929], [3.43014, 2.691352, 30.460927], [3.43014, 2.691352, 38.558428], [3.43014, 2.691352, 46.655929], [-0.0, -0.0, 24.387801], [-0.0, -0.0, 32.485302], [-0.0, -0.0, 40.582803], [2.8665, 2.8665, 24.387801], [2.8665, 2.8665, 32.485302], [2.8665, 2.8665, 40.582803], [2.8665, 2.8665, -0.0], [-0.0, -0.0, 28.436552], [-0.0, -0.0, 36.534053], [-0.0, -0.0, 44.631554], [2.8665, 2.8665, 28.436552], [2.8665, 2.8665, 36.534053], [2.8665, 2.8665, 44.631554], [2.921745, 5.503453, 26.412176], [2.921745, 5.503453, 34.509677], [2.921745, 5.503453, 42.607178], [5.677755, 2.636953, 26.412176], [5.677755, 2.636953, 34.509677], [5.677755, 2.636953, 42.607178], [2.811255, 0.229547, 22.363426], [2.811255, 0.229547, 30.460927], [2.811255, 0.229547, 38.558428], [2.811255, 0.229547, 46.655929], [0.055245, 3.096047, 30.460927], [0.055245, 3.096047, 38.558428], [0.055245, 3.096047, 46.655929]]}, "structure_after_relaxing_A": {"symbols": ["O", "O", "O", "O", "O", "O", "O", "O", "O", "O", "O", "O", "O", "O", "O", "O", "O", "O", "O", "O", "O", "O", "O", "O", "O", "O", "O", "O", "O", "O", "O", "O", "O", "Sn", "Sn", "Sn", "Sn", "Sn", "Sn", "Sn", "Sn", "Sn", "Sn", "Sn", "Ba", "Ba", "Ba", "Ca", "Ca", "Ca", "Ba", "Ba", "Ca", "Ca", "Ca", "O", "O", "O", "O", "O", "O", "O", "O", "O", "O", "O", "O", "O", "O", "O", "O", "O", "O", "O", "O", "O", "O", "O", "O", "O", "O", "O", "O", "O", "O", "O", "O", "O", "O", "O", "O", "O", "O", "O", "Sc", "Sc", "Sc", "Sc", "Sc", "Sc", "Sc", "Sc", "Sc", "Sc", "Sc", "Sc", "Sc", "La", "La", "La", "La", "La", "La", "La", "La", "La", "La", "La", "La", "La"], "cell": [[5.733, 0.0, 0.0], [0.0, 5.733, 0.0], [0.0, 0.0, 48.680304]], "positions": [[1.277493, 1.554323, 48.231545], [1.197485, 1.669017, 7.764047], [1.182163, 1.657192, 15.916187], [4.135856, 1.269337, 8.131735], [4.14115, 1.274917, 16.353215], [1.662668, 4.502447, -0.382626], [1.597144, 4.463663, 8.132575], [1.582155, 4.442478, 16.205259], [4.535515, 4.063983, 8.500264], [4.517055, 4.053323, 16.60914], [0.25062, 0.319609, 2.041527], [0.175123, 0.373169, 10.165194], [0.244625, 0.297532, 18.308413], [2.434367, 2.767124, 2.052233], [2.493714, 2.690855, 10.165194], [2.419483, 2.767185, 18.327337], [1.156308, 1.676882, 4.450658], [1.197485, 1.669017, 12.566341], [1.276431, 1.595895, 20.778485], [4.12544, 1.271228, 3.971567], [4.135856, 1.269337, 12.198653], [4.0886, 1.167445, 20.215005], [1.577452, 4.465493, 4.140033], [1.597144, 4.463663, 12.197812], [1.710573, 4.511604, 20.666401], [4.514698, 4.070429, 3.729369], [4.535515, 4.063983, 11.830124], [4.634751, 3.982413, 19.871246], [5.525911, 5.377972, 6.110393], [5.557877, 5.359831, 14.231271], [3.243886, 3.012325, 6.09536], [3.239286, 3.042145, 14.231271], [3.420175, 2.801862, 22.328427], [0.010093, -0.029403, 0.008159], [0.0, 0.0, 8.132155], [-0.005114, -0.027558, 16.270644], [2.8665, 2.8665, 8.132155], [2.846472, 2.858224, 16.274222], [-0.010625, -0.009091, 4.07532], [0.0, 0.0, 12.198233], [0.006554, -0.028075, 20.356202], [2.835052, 2.863914, 4.058837], [2.8665, 2.8665, 12.198233], [2.935885, 2.860185, 20.355042], [2.913399, 5.636354, 1.993237], [2.922241, 5.677409, 10.165194], [2.901291, 5.628609, 18.324946], [0.041155, 2.719604, 2.177951], [0.083771, 2.783056, 10.165194], [0.025231, 2.692961, 18.196622], [2.812226, 0.064017, 6.089517], [2.810759, 0.055591, 14.231271], [5.650727, 2.970714, 6.112984], [5.649229, 2.949944, 14.231271], [5.797742, 3.064324, 22.388523], [1.181558, 1.707045, 23.925128], [1.182107, 1.69116, 32.061601], [1.183462, 1.689341, 40.159081], [4.023288, 1.147906, 24.688427], [4.048607, 1.17534, 32.909003], [4.053662, 1.17359, 41.014562], [4.113546, 1.16454, 0.052271], [1.754639, 4.617936, 24.040291], [1.684393, 4.55766, 32.061601], [1.688085, 4.55694, 40.165488], [4.55516, 4.056339, 24.814903], [4.550893, 4.04184, 32.909003], [4.554684, 4.039276, 41.009008], [4.684344, 3.970982, 0.384344], [0.556331, 0.19186, 26.388653], [0.56364, 0.175148, 34.509677], [0.563145, 0.175522, 42.604901], [2.318391, 3.026117, 26.39357], [2.30286, 3.041648, 34.509677], [2.308415, 3.027381, 42.600734], [1.195842, 1.687386, 28.858278], [1.182107, 1.69116, 36.957754], [1.179409, 1.678968, 45.061225], [4.059852, 1.179897, 27.989224], [4.048607, 1.17534, 36.110351], [4.039223, 1.144106, 44.267582], [1.69301, 4.55846, 28.839945], [1.684393, 4.55766, 36.957754], [1.710022, 4.565076, 45.00076], [4.563324, 4.041196, 27.99663], [4.550893, 4.04184, 36.110351], [4.563406, 4.024794, 44.199895], [5.26461, 5.442147, 22.316264], [5.173434, 5.55815, 30.452431], [5.16936, 5.557852, 38.558428], [5.249214, 5.492722, 46.656367], [3.434907, 2.690629, 30.45516], [3.43014, 2.691352, 38.558428], [3.383987, 2.782854, 46.640507], [0.036177, -0.010571, 24.366179], [0.0, 0.0, 32.485302], [0.001601, -0.001814, 40.577816], [2.854342, 2.885692, 24.364082], [2.8665, 2.8665, 32.485302], [2.870367, 2.863188, 40.580037], [2.940869, 2.852422, 0.029543], [0.005386, 0.005007, 28.419841], [0.0, 0.0, 36.534053], [0.023075, -0.031327, 44.613201], [2.878457, 2.864602, 28.421809], [2.8665, 2.8665, 36.534053], [2.861725, 2.867803, 44.629255], [2.93345, 5.499522, 26.383955], [2.921745, 5.503453, 34.509677], [2.927279, 5.493734, 42.609812], [5.689498, 2.647326, 26.371299], [5.677755, 2.636953, 34.509677], [5.686176, 2.630612, 42.603959], [2.851257, 0.241681, 22.466567], [2.811505, 0.22836, 30.449725], [2.811255, 0.229547, 38.558428], [2.835985, 0.22427, 46.613993], [0.060602, 3.095752, 30.446138], [0.055245, 3.096047, 38.558428], [0.033334, 3.017981, 46.697676]]}}, "run_times": ["r²SCAN relaxation of a strained layer in the DFT code, 4 runs (20 atoms): 45 to 82 s each on 16 vCPUs (AMD EPYC, Intel Xeon).", "r²SCAN bands and permittivity of a strained layer in the DFT code, 2 runs (20 atoms): 61 to 187 s each on 16 vCPUs (AMD EPYC, Intel Xeon).", "r²SCAN, HSE06, dielectric-dependent hybrid and spin–orbit levels of a strained layer in the DFT code, 2 runs (20 atoms): 133 to 266 s each on 16 vCPUs (AMD EPYC, Intel Xeon).", "r²SCAN relaxation of the superlattice (120 atoms): 310 s on 16 vCPUs (Intel Xeon)."]}